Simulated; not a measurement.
{"formula": "Mg2SnBr6", "space_group": "P-31m", "property": "Mössbauer parameters", "of": {"nucleus": "119Sn"}, "method": {"name": "r²SCAN+rVV10", "program": "dft", "known_error": "In our tests its isomer shifts missed 27 measured ones by 0.12 mm/s on average, and its splittings were typically a quarter off, and too large for tin(II)."}, "notes": ["The parameters are for atoms at rest. Velocities are for the γ ray of 23.87 keV. The splitting has the sign of eQVzz, for the excited level's tabulated quadrupole moment Q of −132 mb (Stone, IAEA, INDC(NDS)-0833, 2021).", "The isomer shift is against CaSnO₃ or SnO₂, from the density at the nucleus by a straight line that is fitted to the measured shifts of 27 sites. How well it ranks similar crystals hasn't been tested.", "Spin–orbit coupling is left out, which can move the gradients at and beside Sn. In our tests it moved some heavy elements' by next to nothing, and Bi's in Bi₂Se₃ by over half.", "The remaining notes are on the crystal's structure and ground state.", "The gap of a halide in r²SCAN+rVV10 is typically 25 to 35% too narrow, by our tests."], "values": {"sites": {"Sn": {"isomer_shift_mm_per_s": 4.29, "quadrupole_splitting_mm_per_s": -0.21, "Vzz_1e21_V_per_m2": 2.52, "asymmetry": 0, "Vzz_axis": "along c"}}}, "structure": {"cell": {"a": 6.93, "c": 6.344}, "sites": [["Mg", "2c", "1/3", "2/3", 0], ["Sn", "1a", 0, 0, 0], ["Br", "6k", 0.3642, 0, 0.243]], "relaxed_in": "r²SCAN+rVV10", "starting_structure": "a calculated one from the Alexandria database"}, "ground_state": {"method": "r²SCAN+rVV10", "program": "dft", "energy_above_hull_meV_per_atom": 35, "magnetic_order": "none"}, "notes_on_the_results": {"notes": ["By Löwdin's projections, Sn's valence shell holds 1.98 s and 1.50 p electrons, of which the p orbital along the axis of Vzz holds 0.46 electrons, and the two across it 0.52 each on average. These counts move charge from anions to cations, so they compare only between sites with like neighbours, and to about 0.03 electron. In our tests an imbalance of under 0.2 electron followed the gradient poorly. In a few test crystals an s electron was worth about +3.6 mm/s of shift, and a p electron −0.4."]}, "run_times": {"this_property": ["r²SCAN+rVV10 single point with electric field gradients (9 atoms, 150 k-points): 13 s on 4 vCPUs (Intel Xeon).", "r²SCAN+rVV10 single point (9 atoms, 150 k-points): 15 s on 4 vCPUs (Intel Xeon).", "Together these used 1.9 vCPU-minutes."]}}